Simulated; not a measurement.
{"formula": "C18H10O3S3", "space_group": "P-1", "property": "band gap", "method": {"name": "HSE06, without phonons or spin–orbit coupling, but for the values that name the coupling", "program": "dft", "known_error": ""}, "notes": ["Coordinates of k are in the reciprocal axes of the conventional cell."], "caution": "The crystal's structure or ground state is in some doubt; see the notes after the results.", "structure": {"cell": {"a": 7.606, "b": 8.731, "c": 12.273, "alpha": 96.46, "beta": 96.08, "gamma": 112.85}, "sites": [["C", "2i", 0.0047, 0.1551, 0.2526], ["C", "2i", 0.1069, 0.3311, 0.4387], ["C", "2i", 0.1353, 0.3993, 0.5551], ["C", "2i", 0.1414, 0.3182, 0.2511], ["C", "2i", 0.1701, 0.645, 0.1576], ["C", "2i", 0.2072, 0.7775, 0.096], ["C", "2i", 0.201, 0.4161, 0.3588], ["C", "2i", 0.2084, 0.3627, 0.1446], ["C", "2i", 0.2218, 0.5203, 0.111], ["C", "2i", 0.2691, 0.1648, 0.8026], ["C", "2i", 0.2863, 0.752, 0.0036], ["C", "2i", 0.2868, 0.5735, 0.59], ["C", "2i", 0.3299, 0.649, 0.7012], ["C", "2i", 0.3646, 0.5811, 0.3953], ["C", "2i", 0.3922, 0.661, 0.5127], ["C", "2i", 0.4263, 0.1006, 0.3425], ["C", "2i", 0.4733, 0.8108, 0.7348], ["C", "2i", 0.4658, 0.1761, 0.453], ["H", "2i", 0.1055, 0.6396, 0.2325], ["H", "2i", 0.1728, 0.8855, 0.1158], ["H", "2i", 0.1964, 0.2051, 0.7375], ["H", "2i", 0.2505, 0.5779, 0.7602], ["H", "2i", 0.3245, 0.8335, 0.9422], ["H", "2i", 0.3156, -0.0263, 0.3165], ["H", "2i", 0.3415, 0.2692, 0.8713], ["H", "2i", 0.3753, 0.1243, 0.7708], ["H", "2i", 0.3866, 0.1111, 0.5142], ["H", "2i", 0.5107, 0.8682, 0.8216], ["O", "2i", 0.0381, 0.3195, 0.6203], ["O", "2i", 0.2412, 0.2589, 0.0828], ["O", "2i", 0.4801, 0.6446, 0.3344], ["S", "2i", 0.0517, 0.8719, 0.6164], ["S", "2i", 0.0976, 0.0025, 0.8612], ["S", "2i", 0.3136, 0.5673, 0.9901]], "relaxed_in": "r²SCAN+rVV10", "starting_structure": "a measured one from the Crystallography Open Database"}, "values": {"band_gap_eV": 1.85, "gap_type": "indirect", "valence_top_at": "zone-boundary point k = (0, 0.5, 0)", "conduction_bottom_at": "zone-boundary point k = (0, 0, 0.5)", "least_direct_gap_eV": 1.94, "least_direct_gap_at": "zone-boundary point k = (0, 0.5, 0)", "band_gap_with_spin_orbit_eV": 1.85}, "ground_state": {"method": "r²SCAN+rVV10", "program": "dft", "energy_above_hull_meV_per_atom": 240, "band_gap_eV": 1.24, "magnetic_order": "none"}, "notes_on_the_results": {"notes": ["Spin–orbit coupling doesn't change the gap in r²SCAN on this structure, and so is taken not to change HSE06's.", "The remaining notes are on the crystal's structure and ground state.", "Its volume ends 7% smaller and its cell's a ends 8% shorter than in the measured structure from which it began. The calculation leaves out thermal and zero-point expansion."]}, "run_times": {"this_property": ["HSE06 single point with band energies (68 atoms, 12 k-points, bands at 6 k-points): 41 s on 32 vCPUs (Intel Xeon).", "r²SCAN single point, 2 runs (68 atoms): 16 s (18 k-points) and 51 s (60 k-points) on 16 vCPUs (Intel Xeon).", "r²SCAN single point with band energies, 2 runs (68 atoms, 18 k-points): 20 s (bands at 14 k-points) and 54 s (bands at 65 k-points) on 16 vCPUs (Intel Xeon).", "r²SCAN+SOC single point with band energies (68 atoms, 18 k-points, with a search for the band edges over many further k-points): 68 s on 16 vCPUs (Intel Xeon).", "Together these used 78 vCPU-minutes.", "Of these, the runs added for a study of the band edges with spin–orbit coupling (methods run: r²SCAN, r²SCAN+SOC) used 56 vCPU-minutes.", "A calculation may also rest on runs that weren't added for it."]}}